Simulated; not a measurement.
{"formula": "Dy3AgGeS7", "space_group": "P6_3", "property": "doping limits", "method": {"name": "r²SCAN supercells of the charged native defects, at one k-point, corrected for their size, and set against HSE06's band edges", "program": "VASP 6.6.1, with our DFT code for the band edges and the permittivity, and pydefect 0.10.1 for the correction", "known_error": "Where two crystals' limits differed by 0.75 eV or more, the one with the lower value had reached the higher measured carrier density in 26 of 26 p-type pairs, mostly against three oxides, and 36 of 47 n-type ones, and in wide gaps the limits can be too hopeful by 0.7 eV or more."}, "notes": ["The limits are from vacancies of Ag, Dy, Ge and S; the vacancy of a whole GeS₄ ion; interstitial Ag, Dy, Ge and S; the antisites S on Ag, S on Dy, S on Ge, Ag on S, Dy on S, Dy on Ag, Ge on Ag, Ge on Dy, Ag on Dy, Dy on Ge and Ge on S. Net charges are in brackets, with any spin. With its electrons paired, each is taken at its usual charges, or, if it has none, at growing charges of both signs, up to one that is too great for it, and beyond 4 only as far as its ions' full charges lead. Unpaired electrons are tried where one of those states has a level for them. A listed state needn't be the defect's stable one anywhere in the gap, and at a high charge may include carriers that the host traps beside it. No molecular ion was calculated as an interstitial. The supercell has 48 atoms, and its images lie 10.0 Å apart. There, at one mean-value k-point, away from Γ, VASP relaxed 135 defect structures with PBEsol, and then, with r²SCAN, each defect's best at each charge that it held. A relaxation stops, often at its first step in the second functional, once it is predicted to gain under 4 meV more in the first or 8 meV in the second, and that gain is counted. One that runs out of steps may have up to 50 meV left. The size correction (after Kumagai and Oba) uses a static permittivity of 15.8 to 16.3 by axis.", "A limit is the Fermi level at which the first of these native defects costs nothing, and says nothing of whether a dopant dissolves or is shallow.", "The remaining notes are on the crystal's structure and ground state.", "Dy is calculated as trivalent, with its 4f electrons held in the core, so their moment and levels are left out. Its PAW file is pslibrary's, regenerated with an added f projector that was set by agreement with VASP.", "r²SCAN puts Cu's and Ag's filled d levels too high, so such a compound's gap is typically 0.6 to 1.1 eV too narrow, and can close."], "structure": {"cell": {"a": 9.981, "c": 5.774}, "sites": [["Ag", "2a", 0, 0, 0], ["Dy", "6c", 0.1332, 0.361, 0.3978], ["Ge", "2b", "1/3", "2/3", 0.813], ["S", "2b", "1/3", "2/3", 0.1919], ["S", "6c", 0.107, 0.275, 0.9366], ["S", "6c", 0.1016, 0.5807, 0.6514]], "relaxed_in": "r²SCAN", "starting_structure": "a guess, made by putting other elements into another crystal's structure, and relaxing or resizing it with learned potentials"}, "values": {"host_band_gap_eV": 2.92, "p_type_limit_above_valence_band_eV": 0.32, "n_type_limit_below_conduction_band_eV": 1.6, "growth_for_these_limits": "the best for each doping"}, "ground_state": {"method": "r²SCAN", "program": "our DFT code", "energy_above_hull_meV_per_atom": 10, "magnetic_order_without_4f_moments": "none"}, "notes_on_the_results": {"notes": ["Aligned by the mean electrostatic potential, HSE06's valence-band top lies 0.40 eV below r²SCAN's, and its conduction-band bottom 0.20 eV above r²SCAN's, whose gap is 2.33 eV with the supercell's settings. The 4f electrons of Dy are held in the core, so any band edge, level or trapping that they would bring is left out. The chemical potentials are bounded by the crystal's competing phases, calculated in our DFT code with r²SCAN at 0 K. Any lower form of its own formula is ignored. These energies put the crystal 10 meV per atom above its competing phases of other formulas, which is within the functional's error, so it is taken as level with them, which narrows the chemical potentials' range or fixes them.", "p-type limit: 0.32 eV, counted from the valence-band top into the gap. With the Fermi level there, Ge on Ag (3+) costs nothing. This is with chemical potentials, counted from the elements at 0 K, of −0.28 eV for Ag, −5.96 eV for Dy, −1.12 eV for Ge and −0.05 eV for S, in equilibrium with solid GeS₂ from the Materials Project, solid Dy₂S₃ (structure by analogy), solid Ag₂GeS₃ from our own calculations and solid Dy₆S₁₁ (structure by analogy). The limit depends on how stable solid Dy₂S₃, solid Ag₂GeS₃ and solid Dy₆S₁₁ really are, for which only a predicted structure was used.", "In that growth, with the Fermi level at the valence-band top, the formation energies, in the order in which the donors would pin it, are −0.95 eV for Ge on Ag (3+), −0.51 eV for Dy on Ag (2+), −0.37 eV for Ge on Ag (2+, spin 1/2), −0.09 eV for the S vacancy (2+), 0.22 eV for S on Ag (3+), 0.54 eV for Ag on S (3+), 0.47 eV for S on Ag (2+, spin 1/2), 1.30 eV for the GeS₄ vacancy (4+), 1.36 eV for interstitial Ge (4+), 2.28 eV for Dy on S (5+), 1.46 eV for interstitial Ge (3+, spin 1/2), 0.53 eV for Ge on Ag (+), 1.08 eV for S on Ge (2+), 0.64 eV for S on Ag (+), 2.21 eV for interstitial Dy (3+), 1.51 eV for Ag on S (2+, spin 1/2), 3.25 eV for Dy on S (4+, spin 1/2), 2.44 eV for the GeS₄ vacancy (3+, spin 1/2), 0.86 eV for interstitial Ag (+), 2.86 eV for Dy on S (3+), 2.91 eV for S on Dy (3+), 1.97 eV for interstitial Ge (2+), 1.15 eV for Ag on S (+), 2.52 eV for S on Dy (2+, spin 1/2), 1.57 eV for S on Ge (+, spin 1/2), 3.76 eV for interstitial Dy (2+, spin 1/2), 1.96 eV for Ge on Dy (+), 1.99 eV for the S vacancy (+, spin 1/2), 4.20 eV for Dy on S (2+, spin 1/2), 2.17 eV for S on Dy (+), 3.30 eV for interstitial Ge (+, spin 1/2) and 5.83 eV for Dy on S (+). Where a defect costs more at a greater charge, by these energies it never takes that charge with the Fermi level in the gap. For a lower form of interstitial Ge (4+) there is only a rough estimate from PBEsol, by which it would pin the Fermi level later. Ge on Ag (3+) has 3 S at 2.22 Å and 1 Ag at 2.47 Å, where Ag had 3 S at 2.42 Å and 2 Ag at 2.89 Å (of which 1 Ag is now 3.42 Å away), and lies 0.5 Å off the site.", "n-type limit: 1.60 eV, counted from the conduction-band bottom into the gap. With the Fermi level there, the Ag vacancy (−) costs nothing. This is with chemical potentials, counted from the elements at 0 K, of 0.00 eV for Ag, −5.13 eV for Dy, −0.01 eV for Ge and −0.60 eV for S, in equilibrium with elemental Ag, solid GeS₂ from the Materials Project, solid Dy₂S₃ (structure by analogy) and solid Ag₂GeS₃ from our own calculations.", "In that growth, with the Fermi level at the conduction-band bottom, the formation energies, in the order in which the acceptors would pin it, are −1.60 eV for the Ag vacancy (−), −1.98 eV for Ag on Dy (2−), −2.79 eV for the Dy vacancy (3−), −0.75 eV for Ge on Dy (−), −1.89 eV for the Ge vacancy (4−), −1.22 eV for S on Dy (3−), −1.92 eV for the Ge vacancy (5−, spin 1/2), −0.46 eV for the Dy vacancy (2−, spin 1/2), −0.46 eV for the Ge vacancy (3−, spin 1/2), −0.06 eV for Ag on Dy (−, spin 1/2), 0.02 eV for S on Dy (2−, spin 1/2), 0.09 eV for the S vacancy (2−), 0.47 eV for Ag on S (3−), 0.85 eV for interstitial S (3−, spin 1/2), 0.81 eV for interstitial S (2−), 1.19 eV for Ge on S (2−), 0.81 eV for Dy on Ge (−), 1.53 eV for S on Dy (−), 1.63 eV for Ag on S (−), 1.73 eV for interstitial S (−, spin 1/2), 1.85 eV for Ge on S (−, spin 1/2), 4.53 eV for Dy on S (2−, spin 1/2) and 5.41 eV for Dy on S (−). Where a defect costs more at a greater charge, by these energies it never takes that charge with the Fermi level in the gap. For S on Dy (5−) and Dy on S (3−) there is only a rough estimate from PBEsol, by which each would pin the Fermi level later. Around the Ag vacancy (−), its 3 nearest S (at first 2.42 Å away) move about 0.15 Å inwards, and its 2 nearest Ag (at first 2.89 Å away) move about 0.15 Å inwards.", "HSE06 often falls short in a gap this wide. DD-RSH-CAM, a hybrid whose exact exchange follows the crystal's screening in r²SCAN, puts the band edges 3.2 eV apart, by our DFT code and without spin–orbit coupling. With its edges in place of HSE06's, the same defects would give a p-type limit of 0.44 eV and an n-type limit of 1.71 eV. In our tests on four oxides and nitrides, published n-type limits lay within about 0.2 eV of DD-RSH-CAM's, and three p-type ones between the two hybrids'.", "The S vacancy (−), Ag on S (2−) and Ag on S (4−) are left out, since each doesn't hold that charge here, and gives electrons to the conduction band or to distant atoms. Whether a defect holds a charge was tested only in PBEsol or r²SCAN, so a state that is left out might be held with the Fermi level between r²SCAN's band edge and HSE06's. A hole or an electron in a wide orbital that is made of a band's own states is taken to move with that band's edge from r²SCAN to HSE06. The formation energies above include that change, which is 0.79 eV for S on Dy (3+), 0.40 eV for S on Dy (2+, spin 1/2), 0.79 eV for Ge on Dy (+) and 0.40 eV for the Dy vacancy (2−, spin 1/2)."]}, "run_times": {"this_property": ["Our DFT code, r²SCAN single point (24 atoms, 36 k-points): 14 s on 4 vCPUs (AMD EPYC).", "Our DFT code, HSE06 single point with band energies (24 atoms, 36 k-points, bands at 4 k-points): 11 min on 16 vCPUs (Intel Xeon).", "Our DFT code, r²SCAN single point with band energies (24 atoms, 45 k-points, bands at 4 k-points): 22 s on 4 vCPUs (AMD EPYC).", "Our DFT code, r²SCAN DFPT Γ-point phonons, permittivity and Born charges with their ground state (24 atoms, 45 k-points, 288-point k-mesh for the field's response in a reduced basis): 26 min on 16 vCPUs (Intel Xeon).", "pydefect, finite-size charge corrections, 190 runs: 1 to 3 s each on 4 vCPUs, summing to 7.5 min.", "Our DFT code, r²SCAN DFPT permittivity and Born charges with their ground state (24 atoms, 45 k-points, 288-point k-mesh for the field's response in a reduced basis): 14 min on 16 vCPUs (Intel Xeon).", "Our DFT code, RPA@r²SCAN dielectric matrix at one q-point with its ground state (24 atoms, 2 k-points, 2,078 empty bands, 150 eV screening cutoff): 3.2 min on 16 vCPUs (Intel Xeon).", "Our DFT code, DD-RSH-CAM single point (24 atoms, 36 k-points): 2.5 min on 16 vCPUs (AMD EPYC).", "Our DFT code, DD-RSH-CAM's screened stand-in single point with band energies (24 atoms, 36 k-points, bands at 4 k-points): 8.2 min on 16 vCPUs (Intel Xeon).", "Its runs, timed or not, include those on the perfect crystal, and any on an element, but not those behind its hull of competing phases."]}}